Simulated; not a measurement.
{"material": "amorphous La₆₀Al₂₁Hf₁₉ oxide", "nominal_atomic_percent": {"Al": 8.09, "Hf": 7.32, "La": 23.12, "O": 61.46}, "how_its_cells_were_made": "The learned potential PET-MAD-S 1.6 cooled 6 melts of about 98 atoms (starting temperature 3600 to 4400 K) at 80 to 97 K/ps, with its pressure corrected to DFT's, to 45% of their starting temperature, and then to 300 K in a few ps. VASP, in r²SCAN+rVV10 without spin, then relaxed each glass's atoms and volume at 0 K. Springs kept the hot anions from pairing. So fast a quench leaves more disorder than a real glass has, and the composition may really crystallise or unmix.", "cell": "Number 5 of 6. One cell's values scatter about the glass's.", "atoms_in_the_cell": {"Al": 8, "Hf": 7, "La": 22, "O": 59}, "structure": {"method": "A learned potential's quench, last relaxed in r²SCAN+rVV10 by our DFT code.", "cubic_cell_side_angstrom": 11.347, "positions_angstrom": {"Al": [[11.0, 1.48, 10.19], [5.35, 10.79, 7.91], [3.82, 6.62, 1.46], [1.71, 8.55, 0.47], [10.54, 4.47, 7.35], [0.98, 1.96, 7.25], [11.27, 6.36, 5.18], [7.92, 1.65, 2.24]], "Hf": [[8.97, 10.57, 8.02], [2.98, 0.36, 5.85], [9.59, 4.7, 10.15], [8.43, 6.48, 4.44], [6.43, 7.88, 6.62], [6.76, 8.21, 1.65], [4.92, 5.92, 4.5]], "La": [[2.36, 3.72, 4.82], [9.54, 10.33, 0.3], [3.95, 9.14, 3.43], [10.85, 7.31, 2.0], [5.49, 5.22, 10.08], [1.7, 5.23, 10.38], [0.33, 9.73, 5.58], [1.33, 0.1, 2.27], [9.74, 1.74, 4.98], [10.78, 7.69, 8.85], [8.48, 10.01, 3.96], [7.19, 4.75, 1.76], [4.78, 10.72, 0.11], [7.36, 4.42, 7.32], [3.96, 2.66, 1.62], [5.89, 1.94, 4.67], [7.39, 1.78, 10.08], [11.07, 3.79, 1.94], [3.09, 7.28, 7.36], [7.21, 8.13, 9.66], [1.72, 10.35, 9.11], [3.73, 2.36, 9.2]], "O": [[9.22, 11.14, 6.11], [2.45, 9.95, 6.95], [8.14, 0.81, 0.76], [11.31, 5.24, 8.73], [0.16, 0.34, 0.09], [3.68, 0.26, 1.86], [8.79, 6.31, 9.26], [9.28, 2.68, 2.69], [10.67, 3.05, 10.88], [4.78, 4.05, 3.84], [9.17, 9.29, 9.71], [6.2, 9.62, 2.99], [9.55, 0.68, 9.45], [6.12, 6.49, 8.09], [2.68, 3.24, 11.04], [4.97, 0.16, 6.32], [7.76, 2.88, 5.69], [4.68, 8.16, 1.25], [1.56, 2.66, 2.67], [9.83, 5.54, 6.05], [0.15, 3.31, 6.48], [10.65, 11.06, 3.57], [5.33, 9.02, 7.94], [3.63, 6.7, 3.2], [3.49, 5.36, 9.03], [8.82, 8.58, 1.99], [10.72, 5.6, 0.27], [6.8, 5.88, 5.6], [7.69, 8.21, 5.04], [10.26, 7.62, 4.38], [1.73, 7.87, 9.15], [9.31, 3.63, 8.32], [3.55, 5.42, 5.87], [3.55, 1.67, 4.44], [2.67, 9.81, 11.12], [6.92, 9.55, 0.14], [6.98, 11.26, 8.51], [7.83, 4.03, 10.9], [5.17, 1.72, 11.04], [0.58, 5.28, 3.95], [6.9, 6.68, 0.25], [0.78, 0.74, 6.02], [4.61, 5.13, 0.94], [2.27, 6.85, 0.65], [0.0, 8.52, 11.29], [2.31, 10.52, 4.36], [4.78, 7.88, 5.41], [10.95, 9.83, 7.82], [5.9, 3.28, 8.73], [1.46, 8.96, 2.19], [2.71, 2.19, 6.97], [7.75, 0.8, 3.77], [0.87, 7.28, 6.32], [0.9, 1.52, 8.92], [9.17, 5.57, 2.82], [8.03, 8.82, 7.48], [6.65, 6.58, 3.13], [6.42, 2.56, 2.27], [4.07, 11.34, 9.04]]}}, "density": {"method": "The volume that VASP's r²SCAN+rVV10 gave after the learned potential's quench.", "known_error": "It was 4% from the measured density (root mean square) in 45 oxide glasses and dense films.", "g_per_cm3": 6.21}, "thermal_conductivity": {"method": "Calculated by the harmonic theory of Allen and Feldman, in r²SCAN+rVV10 without spin, by our plane-wave PAW DFT code. That relaxed the cell's atoms again at its volume, to 0.003 eV/Å, and found its force constants by perturbation theory, at 500 eV and Γ. They were interpolated to 4×4×4 wavevectors, with the long-ranged forces of the Born charges. A mode's diffusivity sums its couplings to the others by the heat flux, and we gave that sum's delta function a Gaussian's standard deviation of 0.98 meV, which is four spacings of the lower half of the modes. The modes have Bose–Einstein statistics, and the structure is frozen at every temperature. Anharmonicity, the long free paths of sound waves, any electrons' heat and a film's interfaces are left out.", "known_error": "It usually reads low, and it failed its check on films. For about 55 bulk oxide glasses at room temperature, it gave a median 0.8 of the measured value, and 0.65 to 1.1 for eight in ten. About a quarter of those were measured as diffusivities, which we multiplied by our own heat capacities. For 19 oxide and nitride films the median was 0.8 too, but that range was 0.5 to 1.6, and it predicted the changes between one laboratory's films no better than assuming none. In–Zn and In–Ga–Zn oxides read 0.45 to 0.75, and no oxide of Hf or Zr could be checked. Other temperatures are nearly unchecked, and the cold values can be much lower still, as Si₃N₄'s was at 100 K.", "at_300_k_w_per_m_k": 0.715, "along_x_y_and_z_at_300_k_w_per_m_k": [0.703, 0.718, 0.725], "by_temperature_w_per_m_k": {"100 K": 0.389, "150 K": 0.521, "200 K": 0.612, "250 K": 0.673, "300 K": 0.715, "400 K": 0.765, "500 K": 0.792, "600 K": 0.808}}, "dielectric_response": {"method": "Perturbation theory in r²SCAN+rVV10 by our DFT code, on a shifted 2×2×2 mesh, with the ions' part from the harmonic modes at Γ. One soft mode can dominate that part in a cell.", "known_error": "These weren't themselves checked against measurements. In 356 oxide cells both constants were a median 2% above those of a method in VASP, whose static constant erred by about 25% against measured oxides. That one was 1.6 to 1.8 times too high for five of nine films with much La or Zr, and only 0.4 to 0.6 of the four highest measured constants, those of Nb₂O₅, SrTa₂O₆, LaLuO₃ and a bismuth borate.", "electronic_dielectric_constant": 3.93, "static_dielectric_constant": 21.3, "mean_born_charges_e": {"Al": 2.69, "Hf": 4.7, "La": 4.06, "O": -2.44}}, "run_times": ["r²SCAN+rVV10 relaxation, perturbation theory with a field and Allen–Feldman sums in our DFT code (96 atoms): 585 s on 16 vCPUs (AMD EPYC)."]}